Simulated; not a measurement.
{"formula": "Ba3Sb2Se7", "space_group": "C2/c", "property": "Bader charges", "method": {"name": "r²SCAN+rVV10, with Bader's analysis of the density", "program": "our DFT code", "known_error": "In our tests on over 100 crystals, our DFT code's and VASP's mean charges of an element differed by 0.01 e in the median, and by about 0.3 e at most, in perchlorates, where our DFT code's match a calculation with all the electrons."}, "notes": ["Sites are numbered by element in the order of the structure's list, and are given only where an element's atoms differ by 0.05 e or more.", "A Bader charge is not an oxidation state: in a salt it's usually smaller, and in an alloy it also counts how the atoms share the space.", "Our own script averages the atoms' charges, and gives any maximum of the density on a bond between two like atoms of a non-metal or metalloid to those atoms.", "The values leave out spin–orbit coupling.", "The remaining notes are on the crystal's structure and ground state.", "The gap in r²SCAN+rVV10 is typically 20 to 30% too narrow, by our tests."], "values": {"mean_charges_e": {"Ba": 1.46, "Sb": 0.91, "Se": -0.89}, "charges_of_unlike_sites_e": {"Sb1": 0.94, "Sb2": 0.88, "Se1": -0.68, "Se2": -0.95, "Se3": -1.07, "Se4": -1.09, "Se5": -0.46, "Se6": -0.98, "Se7": -0.99}, "mean_basin_volumes_Å3": {"Ba": 27.1, "Sb": 29.3, "Se": 34.8}}, "structure": {"cell": {"a": 18.955, "b": 12.715, "c": 13.597, "beta": 109.9}, "sites": [["Ba", "8f", 0.099, 0.0055, 0.1721], ["Ba", "8f", 0.1038, 0.4969, 0.174], ["Ba", "8f", 0.1323, 0.2523, 0.4442], ["Sb", "8f", 0.0848, 0.2723, 0.9037], ["Sb", "8f", 0.2341, 0.0281, 0.9916], ["Se", "8f", 0.051, 0.253, 0.1823], ["Se", "8f", 0.0547, 0.2501, 0.632], ["Se", "8f", 0.0812, 0.4801, 0.9109], ["Se", "8f", 0.0852, 0.012, 0.9137], ["Se", "8f", 0.15, 0.2511, 0.1123], ["Se", "8f", 0.2466, 0.1045, 0.6389], ["Se", "8f", 0.2491, 0.1064, 0.3593]], "relaxed_in": "r²SCAN+rVV10", "starting_structure": "a calculated one from the Materials Project"}, "ground_state": {"method": "r²SCAN+rVV10", "program": "our DFT code", "energy_above_hull_meV_per_atom": 0, "magnetic_order": "none"}, "run_times": {"this_property": ["Our DFT code, r²SCAN+rVV10 single point with Bader charges (48 atoms, 30 k-points): 1.8 min on 16 vCPUs (AMD EPYC)."]}}